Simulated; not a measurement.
{"formula": "Hf2NbVGe2", "space_group": "Immm", "property": "orbital make-up of the electronic states", "method": {"name": "r²SCAN, with Löwdin's projections of the states", "program": "our DFT code", "known_error": "In our tests on 61 crystals, our DFT code and VASP agreed within 0.05 eV on a centre and 1 point on a share nine times in ten, but another choice of orbitals often changes a share by 10 to 60% of itself, and typically moves a centre by 0.1 eV, or by 0.3 for an early metal's d and 0.7 for a metal's p."}, "notes": ["Our DFT code projects the states on free atoms' orbitals, made orthogonal by Löwdin's method, and our own script averages over energy, so counts and shares are approximate.", "A shell's centre is the mean energy of the middle 80% of its filled states, over all its element's atoms, and its marks are the means around their 10% and 90% points. Its count includes its share of the bonds, so a formally empty shell has one too.", "Energies are from the Fermi level, and states are counted down to −17 eV. A shell may have gaps between its marks, so its centre is a mean and needn't be a level. Weight in a distant band can pull a mark far out, and the centre too.", "Densities of states are of both spins, and are converged to about 5%, except beside narrow peaks and in dips. Those at the Fermi level are averaged over about 0.1 eV, so beside a steep edge they take in its tail.", "The rest of the states lies in shells that aren't named, such as most elements' outer s, or in no orbital, as between the atoms. Most metals' empty p shells aren't projected on, so their neighbours' counts and shares take in part of that weight.", "These states are calculated without spin–orbit coupling, which would split Hf 5d."], "values": {"filled_shells": {"Hf 5d": {"electrons_per_atom": 3.1, "centre_eV": -2.11, "lower_mark_eV": -6.5, "upper_mark_eV": -0.5}, "Nb 4d": {"electrons_per_atom": 4.4, "centre_eV": -2.1, "lower_mark_eV": -5.1, "upper_mark_eV": -0.6}, "V 3d": {"electrons_per_atom": 3.9, "centre_eV": -1.54, "lower_mark_eV": -3.7, "upper_mark_eV": -0.3}, "Ge 4s": {"electrons_per_atom": 1.3, "centre_eV": -9.37, "lower_mark_eV": -10.3, "upper_mark_eV": -6.7}, "Ge 4p": {"electrons_per_atom": 3.1, "centre_eV": -3.25, "lower_mark_eV": -5.2, "upper_mark_eV": -1.6}}, "states_at_the_fermi_level_per_eV_per_atom": 0.42, "mean_states_per_eV_per_atom_in_ranges_from_the_fermi_level": {"−1.5 to 0 eV": 0.84, "−0.3 to 0 eV": 0.56, "0 to 0.3 eV": 0.36, "0 to 1.5 eV": 0.54}, "shares_at_the_fermi_level_percent": {"V 3d": 36, "Hf 5d": 35, "Nb 4d": 19, "Ge 4p": 6, "the rest": 4}, "states_at_the_fermi_level_per_eV_per_atom_of_its_element": {"Hf 5d": 0.44, "Nb 4d": 0.48, "V 3d": 0.92, "Ge 4s": 0.003, "Ge 4p": 0.077}}, "structure": {"cell": {"a": 3.65, "b": 3.886, "c": 14.625}, "sites": [["Hf", "4i", 0, 0, 0.1775], ["Nb", "2b", 0, 0.5, 0.5], ["V", "2d", 0.5, 0, 0.5], ["Ge", "4i", 0, 0, 0.3679]], "relaxed_in": "r²SCAN", "starting_structure": "a calculated one from the Open Quantum Materials Database"}, "ground_state": {"method": "r²SCAN", "program": "our DFT code", "energy_above_hull_meV_per_atom": 3, "magnetic_order": "none"}, "notes_on_the_results": {"notes": ["Within 1.5 eV of the Fermi level the density of states, per eV and atom and averaged over about 0.1 eV, is highest (1.11) at −1.05 eV. Within 1.5 eV of the Fermi level it is lowest (0.29) at +0.45 eV."]}, "run_times": {"this_property": ["Our DFT code, r²SCAN single point with density of states (6 atoms, 10×10×10 k-mesh, 19×19×19 k-mesh for the density of states): 31 s on 16 vCPUs (AMD EPYC)."]}}